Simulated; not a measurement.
{"formula": "SrTiO3", "space_group": "P4mm", "property": "point defect", "of": {"defect": "Sm on Sr's site"}, "method": {"name": "HSE06 supercell at one k-point, with the atoms held where r²SCAN left them after a search in PBEsol, and corrected for its size, with the 4f electrons of Sm held in the core, as many as Sm³⁺ has", "program": "VASP 6.6.1, with our DFT code for the band gap and the permittivities, and pydefect 0.10.1 for the correction", "known_error": "This sort of defect wasn't checked systematically, but donors' levels deeper than 0.1 eV were 0.3 eV from measured ones on average, and anion vacancies' 0.5 eV; any level at which the 4f shell of Sm gains or loses an electron is missing, and so is any charge that needs one."}, "notes": ["Charges from +1 to −1 were calculated, in a supercell of 60 atoms whose images lie 9.6 Å apart. There, at one mean-value k-point, away from Γ, VASP relaxed ten defect structures with PBEsol, and then, with r²SCAN, the best at each charge that the defect held. A relaxation stops, often at its first step in the second functional, once it is predicted to gain under 4 meV more in the first or 8 meV in the second, and that gain is counted. One that runs out of steps may have up to 50 meV left. The size correction (after Kumagai and Oba) uses a static permittivity taken as 109 to over 200 by axis. In our DFT code's perturbation theory with r²SCAN a polar vibration is imaginary, at 51i cm⁻¹, so the crystal has no static permittivity of its own, and that vibration is taken as real and very soft.", "Only the nearest neighbours are listed, so longer bonds may be left out.", "A shallow level's depth isn't the hybrid's own, since the model takes its mass and permittivity from the study in r²SCAN. In such a compound of Ti, HSE06's gap may be too wide as well as too narrow, and the levels' depths err with it.", "The remaining notes are on the crystal's structure and ground state.", "The gap in r²SCAN is typically 20 to 30% too narrow, by our tests."], "caution": "Some of these results are doubtful; see the notes after them.", "values": {"host_band_gap_eV": 3.36, "stable_charges": [1, 0], "transition_levels": [{"charges": "+1/0", "above_valence_band_eV": 3.36, "below_conduction_band_eV": 0.0, "kind": "shallow donor"}]}, "structure": {"cell": {"a": 3.904, "c": 3.922}, "sites": [["Sr", "1a", 0, 0, 0], ["Ti", "1b", 0.5, 0.5, 0.4965], ["O", "1b", 0.5, 0.5, 0.0161], ["O", "2c", 0.5, 0, 0.516]], "relaxed_in": "r²SCAN", "starting_structure": "a calculated one from the Open Quantum Materials Database"}, "ground_state": {"method": "r²SCAN", "program": "our DFT code", "energy_above_hull_meV_per_atom": 0, "magnetic_order": "none"}, "notes_on_the_results": {"notes": ["By its imaginary polar vibration the perfect crystal would distort at 0 K, and these numbers are for the undistorted form.", "VASP then ran HSE06 on two of the defect's structures and on the perfect cell, with the atoms held. Those are the states that were stable in r²SCAN or might become so, and the hybrid hasn't tested any other charge. The valence-band top is the perfect cell's highest level, moved by r²SCAN's step from its k-point to the true top, and the gap of 3.4 eV is HSE06's by our DFT code.", "As the Fermi level rises through the gap, the defect's charge goes from +1 to 0. (+1/0) is shallow: no deeper state of its electron was found, and a hydrogen-like model with a calculated band mass of 0.63 free-electron masses binds it by under 0.01 eV. No negative state was found to be stable in the gap.", "Counting from the valence-band top, the study from r²SCAN's energies, in the same gap, has (+1/0) shallow, under 0.01 eV from the conduction-band bottom by a hydrogen-like model.", "At a charge of +1, it has 12 O at 2.45 to 2.96 Å, where Sr had 12 O at 2.72 to 2.81 Å.", "In HSE06 some of the charge is in a band at a charge of 0, so that state is left out.", "The 4f electrons of Sm are held in the core, so any band edge, level or trapping that they would bring is left out. At a charge of −1 the extra electrons spread widely from each of the search's usual starting structures that settled in PBEsol, whose conduction band lies too low. So four distorted starting structures were relaxed again at a k-point where that band lies 0.09 eV higher. None gave a settled structure with those electrons localised in the gap. A DX centre isn't ruled out.", "These further numbers aren't settled. A state at a charge of 0 isn't counted, since some of the charge is in a band. If it is counted, then by HSE06's own states, at +1 and 0, (+1/0) lies 0.12 eV inside the conduction band. The energy of so spread an electron depends on the cell. At its one k-point, the perfect crystal's lowest empty level lies 0.32 eV above the conduction-band bottom, and the electron gains up to 0.18 eV by exchange with itself."]}, "run_times": {"this_property": ["Our DFT code, r²SCAN single point, 2 runs (5 atoms): 5 s (128 k-points) and 13 s (588 k-points) on 4 vCPUs.", "Our DFT code, HSE06 single point with band energies (5 atoms, 128 k-points, bands at 2 k-points): 11 s on 16 vCPUs (AMD EPYC).", "Our DFT code, r²SCAN single point with band energies (5 atoms, 384 k-points, bands at 4 k-points): 6 s on 4 vCPUs (AMD EPYC).", "Our DFT code, r²SCAN DFPT Γ-point phonons, permittivity and Born charges with their ground state (5 atoms, 250 k-points, further k-points of its own for the field's response): 21 s on 4 vCPUs (AMD EPYC).", "pydefect, finite-size charge corrections, 13 runs: 2 to 3 s each on 4 vCPUs (AMD EPYC), summing to 33 s.", "Its runs, timed or not, include those on the perfect crystal, and the semilocal search for the defect's structures."]}}